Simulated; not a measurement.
{"formula": "Ba6Al4(B6O13)(B6O14)(BO3)2", "space_group": "P-1", "property": "relaxed structure and ground state", "method": {"name": "r²SCAN", "program": "dft", "in_general": "The crystal is relaxed with density functional theory in a plane-wave PAW code, using r²SCAN, a meta-GGA functional, with spin. DFT starts from a learned potential's guess (PET-MAD or PET-OMat) where that lies near the starting structure, and from the starting structure too where the guess goes far. A few collinear magnetic orders are tried wherever a moment survives, and the relaxation keeps the starting symmetry unless such an order lowers it. All this is at 0 K, for perfectly ordered crystals, without zero-point energy, spin–orbit coupling, a Hubbard U or long-range dispersion forces."}, "structure": {"cell": {"a": 7.025, "b": 13.926, "c": 14.756, "alpha": 86.63, "beta": 89.01, "gamma": 83.52}, "sites": [["Ba", "2i", 0.0434, 0.1458, 0.243], ["Ba", "2i", 0.0521, 0.6397, 0.242], ["Ba", "2i", 0.2097, 0.9046, 0.4536], ["Ba", "2i", 0.2162, 0.4083, 0.4529], ["Ba", "2i", 0.4271, 0.8863, 0.1751], ["Ba", "2i", 0.438, 0.3908, 0.1716], ["Al", "2i", 0.0503, 0.5923, 0.9662], ["Al", "2i", 0.0616, 0.1788, 0.9576], ["Al", "2i", 0.281, 0.6422, 0.627], ["Al", "2i", 0.288, 0.1408, 0.6279], ["B", "2i", -0.0019, 0.6094, 0.7705], ["B", "2i", 0.0096, 0.1152, 0.7738], ["B", "2i", 0.1562, 0.6714, 0.4452], ["B", "2i", 0.16, 0.1696, 0.447], ["B", "2i", 0.2302, 0.3666, 0.9333], ["B", "2i", 0.2541, 0.862, 0.9246], ["B", "2i", 0.4139, 0.4459, 0.6482], ["B", "2i", 0.4189, 0.1178, 0.0348], ["B", "2i", 0.4252, 0.6256, 0.0351], ["B", "2i", 0.4273, 0.9446, 0.6485], ["B", "2i", 0.4288, 0.7238, 0.3392], ["B", "2i", 0.429, 0.227, 0.339], ["B", "2i", 0.4746, 0.373, 0.8033], ["B", "2i", 0.4972, 0.1267, 0.1995], ["O", "2i", 0.0463, 0.3658, 0.1408], ["O", "2i", 0.0475, 0.8447, 0.143], ["O", "2i", 0.07, 0.8566, 0.947], ["O", "2i", 0.0699, 0.5941, 0.4249], ["O", "2i", 0.0786, 0.0921, 0.4226], ["O", "2i", 0.0797, 0.303, 0.9643], ["O", "2i", 0.0938, 0.9489, 0.2615], ["O", "2i", 0.1087, 0.4495, 0.2709], ["O", "2i", 0.117, 0.4607, 0.9501], ["O", "2i", 0.1441, 0.655, 0.7269], ["O", "2i", 0.1655, 0.1519, 0.7315], ["O", "2i", 0.1634, 0.1963, 0.5356], ["O", "2i", 0.1719, 0.7016, 0.5319], ["O", "2i", 0.227, 0.729, 0.3738], ["O", "2i", 0.2337, 0.2309, 0.3798], ["O", "2i", 0.2873, 0.6253, 0.9725], ["O", "2i", 0.2947, 0.1172, 0.9662], ["O", "2i", 0.2919, 0.3504, 0.8413], ["O", "2i", 0.3101, 0.8588, 0.8356], ["O", "2i", 0.3425, 0.5225, 0.593], ["O", "2i", 0.3514, 0.0209, 0.5947], ["O", "2i", 0.3724, 0.1033, 0.1245], ["O", "2i", 0.3953, 0.5989, 0.1253], ["O", "2i", 0.3912, 0.8717, 0.9898], ["O", "2i", 0.3981, 0.3504, 0.9942], ["O", "2i", 0.4062, 0.2103, 0.2412], ["O", "2i", 0.4203, 0.707, 0.2416], ["O", "2i", 0.4436, 0.8539, 0.6162], ["O", "2i", 0.4511, 0.3569, 0.6123], ["O", "2i", 0.4465, 0.4587, 0.7379], ["O", "2i", 0.4863, 0.9581, 0.7353], ["O", "2i", 0.495, 0.8162, 0.3526], ["O", "2i", 0.4997, 0.6816, 0.6516]], "relaxed_in": "r²SCAN", "starting_structure": "a measured one from the Crystallography Open Database", "before_relaxation": {"space_group": "P-1", "cell": {"a": 7.007, "b": 13.88, "c": 14.702, "alpha": 86.48, "beta": 88.99, "gamma": 83.46}, "sites": [["Ba", "2i", 0.0414, 0.1458, 0.2423], ["Ba", "2i", 0.0496, 0.6409, 0.242], ["Ba", "2i", 0.2122, 0.9055, 0.4539], ["Ba", "2i", 0.2159, 0.408, 0.4531], ["Ba", "2i", 0.428, 0.8879, 0.175], ["Ba", "2i", 0.4365, 0.3904, 0.172], ["Al", "2i", 0.0504, 0.5927, 0.965], ["Al", "2i", 0.0606, 0.1786, 0.9574], ["Al", "2i", 0.2824, 0.6418, 0.6267], ["Al", "2i", 0.2862, 0.1408, 0.6279], ["B", "2i", 0.0008, 0.6096, 0.7693], ["B", "2i", 0.009, 0.1146, 0.7731], ["B", "2i", 0.1579, 0.671, 0.4459], ["B", "2i", 0.1603, 0.1692, 0.4467], ["B", "2i", 0.2328, 0.3674, 0.932], ["B", "2i", 0.2532, 0.8631, 0.9257], ["B", "2i", 0.4165, 0.4451, 0.6478], ["B", "2i", 0.4184, 0.1189, 0.0344], ["B", "2i", 0.4239, 0.6253, 0.0346], ["B", "2i", 0.4251, 0.9444, 0.6487], ["B", "2i", 0.4297, 0.7249, 0.3384], ["B", "2i", 0.431, 0.2268, 0.3397], ["B", "2i", 0.4791, 0.3731, 0.8033], ["B", "2i", 0.4978, 0.1275, 0.1992], ["O", "2i", 0.0455, 0.3628, 0.1416], ["O", "2i", 0.0495, 0.8474, 0.1429], ["O", "2i", 0.0704, 0.8541, 0.9475], ["O", "2i", 0.0718, 0.5944, 0.4251], ["O", "2i", 0.0781, 0.0927, 0.4229], ["O", "2i", 0.0804, 0.3062, 0.963], ["O", "2i", 0.0959, 0.9496, 0.2626], ["O", "2i", 0.1057, 0.45, 0.2699], ["O", "2i", 0.1167, 0.4602, 0.9514], ["O", "2i", 0.1481, 0.6542, 0.7271], ["O", "2i", 0.1618, 0.1524, 0.731], ["O", "2i", 0.1637, 0.197, 0.5353], ["O", "2i", 0.1713, 0.7014, 0.5326], ["O", "2i", 0.2299, 0.7291, 0.3744], ["O", "2i", 0.2335, 0.2306, 0.3796], ["O", "2i", 0.2888, 0.6241, 0.9712], ["O", "2i", 0.2939, 0.117, 0.9666], ["O", "2i", 0.2939, 0.3541, 0.84], ["O", "2i", 0.3095, 0.8564, 0.8363], ["O", "2i", 0.3438, 0.5227, 0.5926], ["O", "2i", 0.3489, 0.0215, 0.5949], ["O", "2i", 0.373, 0.1035, 0.1245], ["O", "2i", 0.3898, 0.5997, 0.1251], ["O", "2i", 0.3916, 0.869, 0.9908], ["O", "2i", 0.3989, 0.3515, 0.9935], ["O", "2i", 0.407, 0.2103, 0.2415], ["O", "2i", 0.4196, 0.7079, 0.2417], ["O", "2i", 0.4431, 0.8547, 0.616], ["O", "2i", 0.448, 0.356, 0.6131], ["O", "2i", 0.4587, 0.4586, 0.7366], ["O", "2i", 0.4843, 0.9577, 0.7363], ["O", "2i", 0.4966, 0.8169, 0.3523], ["O", "2i", 0.4998, 0.6813, 0.6508]]}}, "values": {"volume_Å3_per_atom": 12.56, "density_g_per_cm3": 3.74, "formation_energy_eV_per_atom": -2.962, "cohesive_energy_eV_per_atom": 6.59, "band_gap_eV": 5.14, "least_direct_gap_eV": 5.14, "magnetic_order": "none"}, "measured": ["The calculation began from the structure of COD 1560698 (Chen et al., Journal of Solid State Chemistry, 2016, doi:10.1016/j.jssc.2016.10.014)."], "notes_on_the_results": {"notes": ["Relaxed Ba₆Al₄(B₆O₁₃)(B₆O₁₄)(BO₃)₂: space group P-1, 114 atoms in the primitive cell, 12.56 Å³ per atom, 3.74 g/cm³", "Neighbours: Ba1 and Ba2 have 9 O at 2.64 to 3.34 Å [1 more O at 3.47 to 3.51 Å]. Ba3 and Ba4 have 10 O at 2.68 to 3.41 Å [more O from 3.90 Å]. Ba5 has 9 O at 2.63 to 3.17 Å [1 more O at 3.66 Å]. Ba6 has 9 O (8 at 2.69 to 2.92 and 1 at 3.30 Å) [1 more O at 3.72 Å]. Al1 has 5 O at 1.77 to 1.96 Å. Al2, Al3 and Al4 have 4 O at 1.73 to 1.77 Å [AlO₄ tetrahedron, angles 103 to 117°]. B1, B2, B3, B4, B6, B7, B8, B9 and B10 have 3 O at 1.34 to 1.41 Å. B5, B11, B12, B13 and B14 have 4 O at 1.43 to 1.50 Å. O1, O20 and O21 have 1 B at 1.35 to 1.39 Å, 1 Al at 1.77 Å (B–O–Al 125 to 133°) and 2 Ba (1 at 2.86 to 2.96 and 1 at 3.34 to 3.41 Å). O2, O10, O11, O12 and O13 have 1 B at 1.38 to 1.41 Å, 1 Al at 1.73 to 1.75 Å (B–O–Al 130 to 137°) and 2 Ba at 2.84 to 3.30 Å. O3, O16 and O17 have 1 B at 1.34 to 1.35 Å, 1 Al at 1.75 to 1.78 Å (B–O–Al 127 to 139°) and 1 Ba at 2.83 to 2.93 Å. O4, O5, O7 and O8 have 1 B at 1.34 to 1.35 Å and 3 Ba at 2.64 to 2.97 Å. O6 has 1 B at 1.50 Å, 2 Al at 1.76 and 1.96 Å and 1 Ba at 3.23 Å. O9 has 1 B at 1.49 Å and 2 Al at 1.87 Å. O14, O15, O22, O23, O26 and O27 have 2 B at 1.37 to 1.50 Å (120 to 130° apart) and 2 Ba at 2.63 to 3.05 Å. O18, O19, O24, O25, O28, O29, O30 and O31 have 2 B at 1.37 to 1.49 Å (117 to 125° apart) and 1 Ba at 2.72 to 2.94 Å. O32 and O33 have 1 B at 1.43 to 1.44 Å, 1 Al at 1.73 to 1.74 Å (B–O–Al 136 to 137°) and 2 Ba at 2.70 to 2.77 Å. The shortest Al–Al distance is 2.86 Å, Ba–B 3.15 Å and Ba–Al 3.54 Å.", "Formation energy: −2.962 eV per atom, from bcc Ba (space group Im-3m), fcc Al (space group Fm-3m), α-rhombohedral B (space group R-3m) and O₂ molecules.", "Magnetism: no moments survive from a start with parallel spins.", "Band gap (r²SCAN): 5.14 eV, direct, at Γ."]}, "run_times": {"this_calculation": ["The learned potential PET-MAD, first guess at the structure, which DFT may not use (114 atoms): 1.8 min on 4 vCPUs (AMD EPYC).", "r²SCAN single point, 2 runs (114 atoms): 44 s (8 k-points, spin-polarised) and 92 s (32 k-points) on 16 vCPUs (AMD EPYC).", "r²SCAN relaxation (114 atoms, 8 k-points, 8 steps): 67 s on 16 vCPUs (AMD EPYC).", "r²SCAN single point with band energies, 2 runs (114 atoms, 8 k-points): 33 s (bands at 7 k-points) and 87 s (bands at 42 k-points) on 16 vCPUs (AMD EPYC).", "Together these used 93 vCPU-minutes."]}}